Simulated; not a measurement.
{"formula": "CuCd(SeO3)2", "space_group": "P2_1/c", "property": "relaxed structure and ground state", "method": {"name": "SCAN", "program": "VASP 6.6.1", "in_general": "The crystal is relaxed with density functional theory in VASP, a plane-wave PAW code, using SCAN, a meta-GGA functional, with spin. DFT starts from a learned potential's guess (PET-MAD or PET-OMat) where that lies near the starting structure, and from the starting structure too where the guess goes far. A few collinear magnetic orders are tried wherever a moment survives, and the relaxation keeps the starting symmetry unless such an order lowers it. All this is at 0 K, for perfectly ordered crystals, without zero-point energy, spin–orbit coupling, a Hubbard U or long-range dispersion forces. VASP gives the energies, forces and stresses, and our own optimiser moves the atoms and the cell, with the stress corrected for the finite cutoff."}, "structure": {"cell": {"a": 7.496, "b": 10.44, "c": 7.261, "beta": 93.71}, "sites": [["Cu", "4e", 0.184, 0.0825, 0.476], ["Cd", "4e", 0.2403, 0.0476, 0.0175], ["Se", "4e", 0.0662, 0.7224, 0.7471], ["Se", "4e", 0.4449, 0.6051, 0.1958], ["O", "4e", 0.0418, 0.6234, 0.9314], ["O", "4e", 0.0433, 0.6139, 0.5703], ["O", "4e", 0.1413, 0.2058, 0.2728], ["O", "4e", 0.284, 0.0128, 0.7111], ["O", "4e", 0.3674, 0.0108, 0.332], ["O", "4e", 0.4819, 0.6348, 0.4238]], "relaxed_in": "SCAN", "starting_structure": "a measured one from the Crystallography Open Database", "before_relaxation": {"space_group": "P2_1/c", "cell": {"a": 7.515, "b": 10.394, "c": 7.257, "beta": 94.4}, "sites": [["Cu", "4e", 0.1835, 0.0819, 0.4769], ["Cd", "4e", 0.2396, 0.0497, 0.0134], ["Se", "4e", 0.0676, 0.7201, 0.7462], ["Se", "4e", 0.4468, 0.6071, 0.1975], ["O", "4e", 0.0433, 0.6198, 0.9278], ["O", "4e", 0.0477, 0.6139, 0.5687], ["O", "4e", 0.139, 0.2109, 0.2787], ["O", "4e", 0.2882, 0.011, 0.7123], ["O", "4e", 0.3685, 0.0144, 0.3305], ["O", "4e", 0.4866, 0.6382, 0.424]]}}, "values": {"volume_Å3_per_atom": 14.18, "density_g_per_cm3": 5.04, "formation_energy_eV_per_atom": -0.997, "band_gap_eV": 2.06, "least_direct_gap_eV": 2.06, "magnetic_order": "antiferromagnetic", "net_spin_moment_μB_per_formula_unit": 0.0, "largest_atomic_spin_moment_μB": 0.69}, "measured": ["Measured at an unlisted temperature: a = 7.515 Å, b = 10.394 Å, c = 7.257 Å and β = 94.40° (Cao et al., Dalton Transactions, 2015; COD 7035127). The relaxed volume is 0.3% larger. In the measured cell, the relaxed fractional coordinates put every atom within 0.08 Å of its measured place."], "notes_on_the_results": {"notes": ["Relaxed CuCd(SeO₃)₂: space group P2_1/c, 40 atoms in the primitive cell, 14.18 Å³ per atom, 5.04 g/cm³", "Neighbours: Cu has 5 O (4 at 1.91 to 1.97 and 1 at 2.41 Å). Cd has 7 O at 2.29 to 2.74 Å [1 more O at 3.19 Å]. Se1 and Se2 have 3 O at 1.69 to 1.74 Å [SeO₃ trigonal pyramid]. O1 has 1 Se at 1.71 Å and 2 Cu at 1.91 and 2.41 Å. O2 has 1 Se at 1.71 Å and 2 Cd at 2.29 Å. O3 and O5 have 1 Se at 1.72 to 1.74 Å, 1 Cu at 1.93 to 1.97 Å (Se–O–Cu 117°) and 1 Cd at 2.45 to 2.63 Å. O4 has 1 Se at 1.73 Å, 1 Cu at 1.96 Å (Se–O–Cu 116°) and 1 Cd at 2.30 Å. O6 has 1 Se at 1.69 Å and 2 Cd at 2.29 and 2.74 Å. The shortest Cu–Cu distance is 3.29 Å, Cu–Cd 3.40 Å and Cd–Cd 3.73 Å.", "Formation energy: −0.997 eV per atom, from fcc Cu (space group Fm-3m), hcp Cd (space group P6_3/mmc), trigonal Se (space group P3_121) and O₂ molecules.", "Magnetism: undecided, since the lowest states are too close to rank with confidence. One has a net moment of 1.0 μB per formula unit, and the results here are for another, which is antiferromagnetic, with no net moment. Spins are opposed in all of the Cu–Cu pairs at 3.29 Å. The spins form alternating (100) layers, 2.8 to 4.7 Å apart. The moments within atomic spheres, whose radii are about 0.4 of each atom's shortest bond and so grow with it, are Cu ±0.69, O1 ±0.07, O3 ±0.07, O4 ±0.05, O5 ±0.07 μB.", "This is the lowest state found from 15 collinear starts. On the structure relaxed from parallel spins, rougher runs with fewer k-points give the states these energies in meV per Cu, by the share of Cu–Cu pairs that are opposed: none at 3.29 Å, 2/3 at 5.04 Å and half at 6.67 Å, −0.9; this order (all at 3.29 Å, 1/3 at 5.04 Å and all at 6.67 Å), −0.3; parallel, 0; all at 3.29 Å, 1/3 at 5.04 Å and half at 6.67 Å, +0.2. With the full k-points, and relaxed only where that promised a gain, this state lies 0.3 meV per Cu below parallel spins. Relaxing this order promised next to no gain, so its structure is the one to which the parallel start relaxed. The order that is lowest in the list ends 0.4 meV per Cu above this one. The gap depends on the order: in SCAN and on the same k-points, the other state, with a net moment of 1.0 μB per formula unit, has a gap that is 0.07 eV narrower. The list leaves out further states, from +1.5 up.", "Band gap (SCAN): 2.06 eV, direct, at the zone-boundary point k = (0.5, 0.5, 0). Here k is in the reciprocal axes of the conventional cell."]}, "run_times": {"this_calculation": ["The learned potential PET-MAD, first guess at the structure, which DFT may not use (40 atoms): 17 s on 4 vCPUs (AMD EPYC).", "VASP, SCAN single point, 19 runs (spin-polarised): from 5.5 min (40 atoms, 8 k-points, light settings) to 44 min (40 atoms, 36 k-points) on 16 vCPUs, summing to 6.6 h.", "VASP, SCAN single point (40 atoms, 8 k-points, light settings): 10 min on 4 vCPUs (Intel Xeon).", "VASP, SCAN single point, 2 runs (80 atoms, 16 k-points, spin-polarised): 2.1 to 2.3 h each on 32 vCPUs.", "The learned potential PET-OMat, finite-difference Hessian to precondition DFT's relaxation (40 atoms): 15 s on 4 vCPUs (AMD EPYC).", "VASP, SCAN relaxation (40 atoms, 8 k-points, spin-polarised, 5 steps): 50 min on 32 vCPUs (AMD EPYC).", "VASP, SCAN single point with band energies (40 atoms, 32 k-points, bands at 90 k-points, spin-polarised): 62 min on 32 vCPUs (Intel Xeon).", "Together these used 305 vCPU-hours."]}}